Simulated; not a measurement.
{"formula": "Li2CoSi2O6", "space_group": "Fdd2", "property": "magnetic ground state among collinear orders", "method": {"name": "r²SCAN+U (U = 2.3 eV on Co)", "program": "dft", "known_error": "On oxides and halides with a U in our tests, it told rightly whether a magnet has a net moment or is an antiferromagnet in 158 of 184, missed measured ordered moments by 0.3 μB on average, and gave an order to 10 of 11 that really have none. Its competing phases and elements may have used any of our builds. Put on one zero, their energies agreed within 0.13 meV per atom in nine of ten, but about one magnetic run in fifty ended in another state."}, "notes": ["The moments are spins alone, and a site's is that within a sphere whose radius is about 0.4 of its atom's shortest bond.", "A label such as O1 counts that element's sites, in the structure's order.", "In our tests on oxides, the gap in r²SCAN with a U missed measured ones by 0.5 eV on average, and was about as often too wide as too narrow."], "caution": "Some of these results are doubtful; see the notes after them.", "values": {"magnetic_order": "antiferromagnetic", "kind_of_order_is_decided_in_this_method": true, "net_moment_μB_per_formula_unit": 0.0, "site_moments_μB": {"Co": [2.5, -2.5], "O1": [0.04, -0.04], "O2": [0.03, -0.03]}, "list_of_orders": [{"order": "the ground state's order (spins opposed in all of the Co–Co pairs at 5.08 Å and half at 5.42 Å)", "energy_meV_per_magnetic_atom": -1.6}, {"order": "spins opposed in half of the Co–Co pairs at 5.08 Å and 1/4 at 5.42 Å", "energy_meV_per_magnetic_atom": -0.8}, {"order": "spins opposed in half of the Co–Co pairs at 5.08 Å and 3/4 at 5.42 Å", "energy_meV_per_magnetic_atom": -0.8}, {"order": "parallel spins", "energy_meV_per_magnetic_atom": 0}]}, "structure": {"cell": {"a": 7.211, "b": 19.175, "c": 7.156}, "sites": [["Li", "16b", 0.0194, 0.1668, 0], ["Co", "8a", 0, 0, 0.0025], ["Si", "16b", 0.0654, 0.3321, 0.9312], ["O", "16b", 0.0226, 0.2436, 0.3986], ["O", "16b", 0.0249, 0.0843, 0.8396], ["O", "16b", 0.1034, 0.1118, 0.48]], "relaxed_in": "r²SCAN+U (U = 2.3 eV on Co)", "starting_structure": "a calculated one from the Materials Project"}, "ground_state": {"method": "r²SCAN+U", "program": "dft", "energy_above_hull_meV_per_atom": 11}, "notes_on_the_results": {"notes": ["By their coarse meshes of k-points, the list's energies can be several meV off.", "Learned potentials relaxed some other structures of this formula and put them higher, and DFT didn't calculate them, so one may still be lower.", "Spins are opposed in all of the Co–Co pairs at 5.08 Å and in half at 5.42 Å. The spins form alternating (011) layers, 3.4 Å apart.", "This is the lowest state found from seven collinear starts. The list's distances and energies, per Co, are from rougher runs with fewer k-points, on the structure relaxed from parallel spins. With the full k-points, and relaxed only where that promised a gain, this state lies 1.6 meV per Co below parallel spins. Relaxing this order promised next to no gain, so its structure is the one to which the parallel start relaxed. The list leaves out further states, from 0.0 up.", "The electrons with a U may settle in several states, and this is the lowest that a search found in this cell."]}}